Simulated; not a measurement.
{"formula": "Ag3OsBr2F6", "space_group": "C2/m", "property": "electric field gradients and quadrupole couplings", "method": {"name": "r²SCAN", "program": "dft", "known_error": "These runs use the DFT code's usual PAW data, as the ground state did."}, "notes": ["The gradients are for atoms at rest. Vzz is the tensor's principal value of largest size. A coupling is the size of eQVzz/h, for the isotope's tabulated quadrupole moment Q (Stone, IAEA, INDC(NDS)-0833, 2021). A site's number counts its element's sites in the structure's order.", "Spin–orbit coupling is left out, which can move the gradients at and beside Os. In our tests it moved some heavy elements' by next to nothing, and Bi's in Bi₂Se₃ by over half.", "We haven't compared a gradient at Os with measurement, so the known error doesn't cover it.", "The gradients are those of the magnetic state, whose order, uneven filling of the orbitals or slight distortion can give a site a gradient or an asymmetry that the structure's symmetry forbids. Where it makes a site's atoms differ, the largest is given. An NQR line leaves out the hyperfine field of that order, which would split it.", "The gradient at Os depends on how its open d shell is filled, which spin–orbit coupling, left out here, can change. In our tests on four salts of Fe with nearly degenerate d orbitals, the splittings were mostly 1.6 to 3 times too large.", "The remaining notes are on the crystal's structure and ground state.", "With spin–orbit coupling a gap in r²SCAN is usually too narrow, so it needn't be nearer the real one than the gap without.", "The magnetic orders were compared without spin–orbit coupling, which is strong on Os, and can change which is lowest.", "r²SCAN can choose the wrong magnetic order, or give one to a crystal that really has none."], "caution": "Some of these results are doubtful; see the notes after them.", "structure": {"cell": {"a": 13.687, "b": 7.046, "c": 4.649, "beta": 91.29}, "sites": [["Ag", "2a", 0, 0, 0], ["Ag", "4f", 0.25, 0.25, 0.5], ["Os", "2d", 0, 0.5, 0.5], ["Br", "4i", 0.1867, 0, 0.1353], ["F", "4i", 0.3876, 0, 0.7289], ["F", "8j", 0.0603, 0.3069, 0.725]], "relaxed_in": "r²SCAN", "starting_structure": "a calculated one from the Alexandria database"}, "values": {"sites": {"Ag1": {"Vzz_1e21_V_per_m2": -10.8, "asymmetry": 0.59}, "Ag2": {"Vzz_1e21_V_per_m2": -12.4, "asymmetry": 0.21}, "Os": {"Vzz_1e21_V_per_m2": 4.86, "asymmetry": 0.86, "Vzz_axis": "at 52° to its shortest bond (to F)", "isotope": "189Os", "quadrupole_coupling_size_MHz": 101, "highest_NQR_line_MHz": 56.4}, "Br": {"Vzz_1e21_V_per_m2": 15.6, "asymmetry": 0.68, "isotope": "79Br", "quadrupole_coupling_size_MHz": 117, "highest_NQR_line_MHz": 62.5}, "F1": {"Vzz_1e21_V_per_m2": 12.9, "asymmetry": 0.02}, "F2": {"Vzz_1e21_V_per_m2": 13.5, "asymmetry": 0.14}}}, "ground_state": {"method": "r²SCAN", "program": "dft", "energy_above_hull_meV_per_atom": 0, "magnetic_order": "antiferromagnetic"}, "notes_on_the_results": {"notes": ["By Löwdin's projections in the DFT code, Os's d orbitals hold 5.38 electrons, and dxy + dx²−y² − (dxz + dyz)/2 − dz² is −0.03, with z along the axis of Vzz. These counts move charge from anions to cations, so they compare only between sites with like neighbours, and to about 0.03 electron. A positive imbalance makes Vzz more positive, but uneven p orbitals, which aren't counted, often outweigh it.", "Where the asymmetry is near 1, Vzz's sign and axis say little.", "The remaining notes are on the crystal's structure and ground state.", "Without a U, the gap in r²SCAN of a compound with moments on an open d shell can be several times too narrow."]}, "run_times": {"this_property": ["r²SCAN single point with electric field gradients (24 atoms, 96 k-points, spin-polarised): 44 s on 16 vCPUs (Intel Xeon).", "r²SCAN single point (24 atoms, 96 k-points, spin-polarised): 65 s on 16 vCPUs (Intel Xeon).", "Together these used 29 vCPU-minutes."]}}